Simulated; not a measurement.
{"formula": "SrCe4S8", "space_group": "C2/m", "property": "relaxed structure and formation energy", "method": {"name": "r²SCAN+rVV10", "program": "dft", "known_error": "On compounds with a large volume per atom in our tests, it missed measured formation enthalpies by 0.06 eV per atom and volumes by 1.7% on average. Its competing phases and elements may have used any of our builds. Put on one zero, their energies agreed within 0.13 meV per atom in nine of ten, but about one magnetic run in fifty ended in another state."}, "notes": ["A learned potential took the relaxation's first steps, and DFT finished it. No distortion of lower symmetry was looked for, except any that an order of spins or orbitals brings, so the crystal may be unstable against one.", "The hull is built from a list of measured and predicted phases of these elements, in the same method. Most of those were relaxed by a learned potential and then loosely by DFT, which in a few left the potential's cell as it was.", "A label such as Ce1 counts that element's sites, in the structure's order.", "The formation energy is relative to fcc Sr (ferromagnetic in r²SCAN+rVV10, unlike the real metal; the moments lower that metal by about 8 meV per Sr atom), fcc Ce and orthorhombic S₈.", "Our list of phases has no other structure of this formula, so none was compared.", "r²SCAN leaves the 4f electron of trivalent Ce at the Fermi level, which can make an insulator a metal. A partly filled 4f shell has several states in r²SCAN, and a calculation can end in one that is up to 0.1 eV per atom above the lowest.", "r²SCAN+rVV10 can give a metal moments that are too large, or that the real one lacks, and can choose the wrong order.", "The moment on Ce is the spin alone, without the orbital moment, which opposes the spin and is usually larger."], "caution": "Some of these results are doubtful; see the notes after them.", "values": {"formation_energy_eV_per_atom": -2.144, "energy_above_hull_meV_per_atom": 146, "cohesive_energy_eV_per_atom": 5.52, "band_gap_eV": 0.0, "states_at_fermi_level_per_eV_per_atom": 1.62, "unenhanced_sommerfeld_coefficient_mJ_per_K2_per_mol_of_atoms": 3.82, "density_g_per_cm3": 3.75, "volume_Å3_per_atom": 30.77, "magnetic_order": "antiferromagnetic", "kind_of_order_is_decided_in_this_method": false, "net_moment_μB_per_formula_unit": 0.0, "dimensions_of_bonding": 3, "is_polar": false, "nearest_neighbours_Å": {"Ce–S": 2.71, "Sr–S": 2.99}, "neighbours": {"Sr": "6 S (4 at 2.99 and 2 at 3.01 Å) [SrS₆ octahedron, angles 77 to 103°]", "Ce1": "6 S (2 at 2.76 and 4 at 2.80 Å) [CeS₆ octahedron, angles 82 to 104°]", "Ce2": "6 S at 2.71 to 2.85 Å [CeS₆ octahedron, angles 81 to 113°]", "S1": "3 Ce (2 at 2.80 and 1 at 2.82 Å) and 1 Sr at 3.01 Å", "S2": "3 Ce (1 at 2.71 and 2 at 2.76 Å)", "S3": "3 Ce (1 at 2.75, 1 at 2.80 and 1 at 2.85 Å) and 1 Sr at 2.99 Å"}, "shortest_distances_of_other_pairs_Å": {"Sr–Ce": 3.82}, "lowest_mixture_of_other_formulas": [{"formula": "Ce3S5", "space_group": "Pnma", "share_of_atoms": 0.615, "formation_energy_eV_per_atom": -2.321, "structure_is_by_analogy": true}, {"formula": "SrCe2S5", "space_group": "P2_1/c", "share_of_atoms": 0.308, "formation_energy_eV_per_atom": -2.179, "structure_is_by_analogy": true}, {"formula": "SrS", "space_group": "Fm-3m", "share_of_atoms": 0.077, "formation_energy_eV_per_atom": -2.489, "structure_is_from": "the Materials Project"}], "energy_above_that_mixture_meV_per_atom": 146}, "structure": {"cell": {"a": 13.544, "b": 8.284, "c": 9.673, "beta": 132.51}, "sites": [["Sr", "2a", 0, 0, 0], ["Ce", "4h", 0, 0.2549, 0.5], ["Ce", "4i", 0.2832, 0, 0.0017], ["S", "4i", 0.0041, 0, 0.6932], ["S", "4i", 0.4645, 0, 0.6563], ["S", "8j", 0.2298, 0.2239, 0.168]], "relaxed_in": "r²SCAN+rVV10", "before_relaxation": {"source": "a calculated one from the Alexandria database", "space_group": "C2/m", "cell": {"a": 13.839, "b": 8.318, "c": 9.843, "beta": 133.32}, "sites": [["Sr", "2a", 0, 0, 0], ["Ce", "4h", 0, 0.2545, 0.5], ["Ce", "4i", 0.2809, 0, 0.0023], ["S", "4i", 0.0052, 0, 0.6928], ["S", "4i", 0.4681, 0, 0.6544], ["S", "8j", 0.2305, 0.2242, 0.1653]]}}, "notes_on_the_results": {"notes": ["The states at the Fermi level are averaged over about 0.1 eV. Its bands overlap so little that this average may be what gives it most of them, so they and the Sommerfeld coefficient are only rough.", "Through its 6 S, Sr shares faces with 2 Ce, and corners with 12 Ce. Through its 6 S, Ce1 shares edges with 6 Ce, and corners with 4 Sr. Through its 6 S, Ce2 shares a face with 1 Sr, edges with 6 Ce, and corners with 2 Sr.", "The magnetic order is undecided, since the lowest states are too close to rank with confidence.", "Any gap is under 0.05 eV, as the valence and conduction bands touch or nearly do."]}, "run_times": {"relaxation_and_ground_state": ["The learned potential PET-MAD, first guess at the structure, which DFT may not use (13 atoms): 17 s on 4 vCPUs (Intel Xeon).", "r²SCAN+rVV10 single point (13 atoms, 3×3×3 k-mesh, spin-polarised): 16 s on 4 vCPUs (AMD EPYC).", "r²SCAN+rVV10 single point, 28 runs: from 10 s (13 atoms, 96 k-points, light settings) to 1.8 min (26 atoms, 120 k-points, spin-polarised) on 16 vCPUs (Intel Xeon), summing to 17 min.", "r²SCAN+rVV10 relaxation, 6 runs (spin-polarised): from 37 s (26 atoms, 54 k-points, 4 steps) to 2.2 min (13 atoms, 245 k-points, 4 steps) on 16 vCPUs (Intel Xeon), summing to 9.4 min.", "r²SCAN+rVV10 single point, 4 runs (13 atoms, spin-polarised): from 1.9 min (96 k-points, light settings) to 9.7 min (240 k-points) on 16 vCPUs (Intel Xeon), summing to 20 min.", "r²SCAN+rVV10 relaxation (13 atoms, 100 k-points, spin-polarised, 4 steps): 16 min on 16 vCPUs (Intel Xeon).", "r²SCAN+rVV10 single point with band energies (26 atoms, 120 k-points, bands at 176 k-points, spin-polarised): 3.4 min on 16 vCPUs (Intel Xeon).", "Together these used 17 vCPU-hours."]}}